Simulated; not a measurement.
{"formula": "Cu3B7O13Cl", "space_group": "F-43c", "property": "magnetic ground state among collinear orders", "method": {"name": "r²SCAN", "program": "dft", "known_error": "On insulators without a U in our tests, it told rightly whether a magnet has a net moment or is an antiferromagnet in 124 of 135, missed measured ordered moments by 0.4 μB on average, and gave an order to 9 of 22 that really have none. Its competing phases and elements may have used any of our builds. Put on one zero, their energies agreed within 0.13 meV per atom in nine of ten, but about one magnetic run in fifty ended in another state."}, "notes": ["The moments are spins alone, and a site's is that within a sphere whose radius is about 0.4 of its atom's shortest bond.", "A label such as O2 counts that element's sites, in the structure's order."], "caution": "Some of these results are doubtful; see the notes after them.", "structure": {"cell": {"a": 11.924}, "sites": [["Cu", "24c", 0, 0.25, 0.25], ["B", "24d", 0.25, 0, 0], ["B", "32e", 0.0812, 0.0812, 0.0812], ["O", "8a", 0, 0, 0], ["O", "96h", 0.0172, 0.0995, 0.1804], ["Cl", "8b", 0.25, 0.25, 0.25]], "relaxed_in": "r²SCAN", "starting_structure": "a calculated one from the Materials Cloud three-dimensional crystals database, as copied in the data set Massive Atomic Diversity"}, "values": {"magnetic_order": "antiferromagnetic", "kind_of_order_is_decided_in_this_method": true, "net_moment_μB_per_formula_unit": 0.0, "site_moments_μB": {"Cu": [0.74, -0.74], "O2": [0.04, -0.04]}, "list_of_orders": [{"order": "the ground state's order (spins opposed in half of the Cu–Cu pairs at 4.22 Å, all of the other Cu–Cu pairs at 5.96 Å and all of the bridged Cu–Cu pairs at 5.96 Å)", "energy_meV_per_magnetic_atom": -7.8}, {"order": "spins opposed in 2/3 of the Cu–Cu pairs at 4.22 Å, 2/3 of the other Cu–Cu pairs at 5.96 Å and none of the bridged Cu–Cu pairs at 5.96 Å", "energy_meV_per_magnetic_atom": -5.2}, {"order": "spins opposed in half of the Cu–Cu pairs at 4.22 Å, 2/3 of the other Cu–Cu pairs at 5.96 Å and 2/3 of the bridged Cu–Cu pairs at 5.96 Å", "energy_meV_per_magnetic_atom": -5.1}, {"order": "parallel spins", "energy_meV_per_magnetic_atom": 0}]}, "ground_state": {"method": "r²SCAN", "program": "dft", "energy_above_hull_meV_per_atom": 0}, "notes_on_the_results": {"notes": ["By their coarse meshes of k-points, the list's energies can be several meV off.", "Spins are opposed in half of the Cu–Cu pairs at 4.22 Å and in all at 5.96 Å. The spins form alternating (111) layers, 3.4 Å apart. The pairs that Cl bridges at over 140° are Cu–Cl–Cu at 5.96 Å (180°), all opposed.", "This is the lowest state found from 11 collinear starts. The list's distances and energies, per Cu, are from rougher runs with fewer k-points, on the structure relaxed from parallel spins. With the two compared states relaxed and with the full k-points, this state lies 7.9 meV per Cu below parallel spins. The list leaves out further states, from −4.0 up.", "Without a U, the gap in r²SCAN of a compound with moments on an open d shell can be several times too narrow."]}}